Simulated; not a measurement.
{"formula": "BaNb2O6", "space_group": "Pbam", "property": "Seebeck coefficient against doping and temperature", "of": {"carriers": "holes"}, "method": {"name": "Boltzmann equation at a constant relaxation time, on HSE06's bands with spin–orbit coupling, as our own script fitted them to its levels and r²SCAN's", "program": "The DFT code and BoltzTraP2 26.3.1", "known_error": "In our only tests with gaps over 1 eV in r²SCAN, on three oxides and TiCoSb, whose gaps reach 2.2 eV, it fell short of all 14 measured coefficients, typically by a third. Our checks add no k-points between the lines that a note describes, so a value can occasionally be off by several times what they show, above all where many bands cross near an edge, as in a supercell."}, "notes": ["Each mass is that of one parabolic band with as many holes and the same conductivity or Seebeck coefficient.", "The values without an axis are for grains of all orientations side by side.", "While one sign of carrier conducts, the coefficient depends on how the relaxation time changes with energy, and not on its length. The second set of values has scattering in proportion to the density of states, which in doped crystals missed measurements by more, nearly always falling short, and sometimes had the wrong sign.", "Doping only moves the Fermi level in the static crystal's bands, which is crude at 10²¹ per cm³. Phonon drag and polarons are left out, and whether the crystal can be so doped or so heated isn't calculated.", "The remaining notes are on the crystal's structure and ground state.", "A measured crystal that otherwise matches it is reported with a distortion to a lower symmetry, which the calculated one lacks.", "In a wide-gap oxide of Ti, V, Nb, Ta, Mo or W, the gap in r²SCAN is typically 0 to 15% below the measured edge of absorption, by our tests."], "caution": "Some of these results are doubtful; see the notes after them.", "structure": {"cell": {"a": 6.13, "b": 10.47, "c": 3.897}, "sites": [["Ba", "2a", 0, 0, 0], ["Nb", "4h", 0.0447, 0.3483, 0.5], ["O", "4g", 0.0925, 0.3483, 0], ["O", "4h", 0.1136, 0.8048, 0.5], ["O", "4h", 0.1955, 0.5397, 0.5]], "relaxed_in": "r²SCAN", "starting_structure": "a measured one from the Crystallography Open Database"}, "values": {"net_doping_per_cm3": [1e+18, 1e+19, 1e+20, 1e+21], "seebeck_coefficient_microvolt_per_K": {"300 K": [669, 472, 281, 113], "600 K": [760, 561, 364, 174], "900 K": [804, 605, 407, 213]}, "seebeck_coefficient_with_scattering_by_density_of_states_microvolt_per_K": {"300 K": [573, 376, 193, 88], "600 K": [702, 504, 310, 142], "900 K": [762, 563, 367, 181]}, "seebeck_coefficient_by_axis_microvolt_per_K": {"a": {"300 K": [619, 422, 234, 89], "600 K": [714, 516, 320, 133], "900 K": [758, 560, 362, 168]}, "b": {"300 K": [660, 462, 270, null], "600 K": [null, null, null, null], "900 K": [null, null, null, null]}, "c": {"300 K": [679, 481, 290, 121], "600 K": [768, 570, 373, 181], "900 K": [810, 612, 414, 218]}}, "conductivity_over_relaxation_time_1e18_per_ohm_m_s": {"300 K": [0.013, 0.13, 1.2, 11], "600 K": [0.011, 0.11, 1.1, 10], "900 K": [0.01, 0.1, 1.0, 9.7]}, "conductivity_over_relaxation_time_by_axis_1e18_per_ohm_m_s": {"a": {"300 K": [0.0038, 0.038, 0.34, 2.2], "600 K": [0.0023, 0.023, 0.22, 1.8], "900 K": [0.0017, 0.017, 0.16, 1.4]}, "b": {"300 K": [0.0076, 0.076, 0.74, null], "600 K": [null, null, null, null], "900 K": [null, null, null, null]}, "c": {"300 K": [0.027, 0.27, 2.7, 26], "600 K": [0.025, 0.25, 2.5, 25], "900 K": [0.024, 0.24, 2.4, 23]}}, "fermi_level_below_the_valence_band_top_eV": {"300 K": [-0.13, -0.07, 0.0, 0.09], "600 K": [-0.32, -0.2, -0.08, 0.06], "900 K": [-0.54, -0.36, -0.18, 0.02]}, "conductivity_mass_in_electron_masses": {"300 K": [2.2, 2.2, 2.3, 2.5], "600 K": [2.5, 2.5, 2.6, 2.7], "900 K": [2.8, 2.8, 2.8, 2.9]}, "seebeck_mass_in_electron_masses": {"300 K": [3.9, 3.9, 4.1, 4.2], "600 K": [3.9, 3.9, 3.9, 3.8], "900 K": [3.7, 3.7, 3.7, 3.6]}, "highest_power_factor_over_relaxation_time_1e10_W_per_m_K2_s": {"300 K": 16, "600 K": 32, "900 K": 44}, "doping_at_that_power_factor_per_cm3": {"300 K": 6e+20, "600 K": 1e+21, "900 K": 1e+21}, "seebeck_coefficient_at_that_power_factor_microvolt_per_K": {"300 K": 151, "600 K": 174, "900 K": 213}, "gap_of_these_bands_eV": 4.08}, "ground_state": {"method": "r²SCAN", "program": "dft", "energy_above_hull_meV_per_atom": 0, "magnetic_order": "none"}, "notes_on_the_results": {"notes": ["The bands are r²SCAN's, corrected by a fit to HSE06's own levels at 39 k-points. Near the edges the fit misses a point that is left out of it by about 3 meV, on average.", "The bands have a gap of 4.08 eV, against a gap of 3.09 eV in r²SCAN with spin–orbit coupling.", "Within 0.3 eV of their top, the valence bands have maxima at the zone-boundary point k = (0, 0, 0.5) (one valley), at the zone-boundary point k = (0.5, 0, 0.5) (one valley, shared by 2 bands, 0.04 eV lower) and at a point near k = (0.27, 0.5, 0.47) (2 valleys, shared by 2 bands, 0.19 eV lower). Here k is in the reciprocal axes of the conventional cell. Valleys with a barrier of under 15 meV between them count as one. Where two bands cross, the interpolation can make the crossing look like a valley.", "The sums count the calculated bands' states within 1.2 eV of the band edges, with BoltzTraP2's limit on the Fermi function's argument (fd._FD_XMAX) set to 60. For the second set, our script finds the mean squared velocity at each energy in bins of 0.005 meV, on up to eight randomly shifted k-meshes.", "BoltzTraP2 interpolated the bands from 607 k-points that symmetry leaves distinct, and misses further points near the edges by about 1 meV. The crystal's lattice planes lie up to 10.5 Å apart, so each k-point near a band edge was put on a line of 12 across the zone, at right angles to those planes. As a check, the sums were repeated with lines of half as many, and with a Fourier series that is smoother from one line to the next, each time with other random shifts. That changes the given tables of Seebeck coefficients and conductivities by 3% or less, with a coefficient's size taken as at least 86 μV/K and at most 500. Any that it changes by over 5%, or doesn't give, is null, as is an axis's coefficient wherever its conductivity is. So is any mass or power factor that rests on one, or itself changes by over 10%, or whose best doping isn't settled.", "The highest power factor is sought among the dopings of 10¹⁷ to 10²¹ per cm³ that give the coefficient the carriers' own sign, and leave the Fermi level within 0.5 eV of the gap. At 600 and 900 K it is still rising at one of those limits.", "The remaining notes are on the crystal's structure and ground state.", "The crystal's relaxation began in space group P2_1/c with 18 atoms in the primitive cell, and ended within 0.03 Å of the higher symmetry of space group Pbam."]}, "run_times": {"this_property": ["r²SCAN+SOC single point with band energies, 12 runs (18 atoms, 36 k-points): from 18 s (bands at 4 k-points) to 8.6 min (bands at 89 k-points) on 16 vCPUs, summing to 33 min.", "Gaussian-process model of a hybrid's correction to the bands, 3 runs: 2 s each on 4 vCPUs (Intel Xeon), summing to 6 s.", "HSE06+SOC single point with band energies, 3 runs (18 atoms, 20 k-points, light settings): from 6.2 min (bands at 9 k-points) to 16 min (bands at 12 k-points) on 16 vCPUs, summing to 38 min.", "BoltzTraP2, band interpolation and Boltzmann transport, 3 runs (18 atoms, 17 bands): from 34 s to 38 s (both of those: 607 irreducible k-points) on 4 vCPUs (AMD EPYC), summing to 1.8 min.", "BoltzTraP2, band interpolation and search for valleys (18 atoms, 17 bands, 260 irreducible k-points): 6 s on 4 vCPUs (AMD EPYC).", "Together these used 19 vCPU-hours."]}}